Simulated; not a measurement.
{"formula": "RbBiSeS", "space_group": "R3m", "property": "effective masses", "method": {"name": "r²SCAN+rVV10 without spin–orbit coupling or phonons, as the bare bands' conductivity masses, averaged over each edge's carriers at 300 K", "program": "The DFT code and BoltzTraP2 26.3.1", "known_error": "Without spin–orbit coupling, masses in compounds of Tl, Pb, Bi, Po or At can be far off, and in our tests on two lead chalcogenides were about four times the measured ones or more."}, "notes": ["A carrier's mass is the harmonic mean over directions.", "The distance to the next band is the least at one k-point, among the states within 0.1 eV of the edge.", "Spin–orbit coupling on its heavy atoms can change the masses markedly.", "Coordinates of k are in the reciprocal axes of the conventional cell.", "The remaining notes are on the crystal's structure and ground state.", "Without spin–orbit coupling, the gap in r²SCAN+rVV10 of a compound of Pb, Bi or Po can be far wider than the real one, as it is in PbTe and Bi₂Te₃.", "With spin–orbit coupling a gap in r²SCAN+rVV10 is usually too narrow, so it needn't be nearer the real one than the gap without."], "values": {"electron_mass_mₑ": 0.25, "electron_masses_by_direction_mₑ": {"in the ab plane": 0.17, "along c": 1.7}, "electron_density_of_states_mass_mₑ": 0.34, "effective_density_of_conduction_states_at_300_K_per_cm3": 5e+18, "conduction_bottom_at": "zone-boundary point k = (0, 0, 1.5)", "distance_to_the_next_conduction_band_eV": 1.32, "hole_mass_mₑ": 1.4, "hole_masses_by_direction_mₑ": {"in the ab plane": 0.99, "along c": 6.3}, "hole_density_of_states_mass_mₑ": 11, "effective_density_of_valence_states_at_300_K_per_cm3": 9.4e+20, "valence_top_at": "near k = (0.19, 0.2, 1.44)", "distance_to_the_next_valence_band_eV": 0.42}, "structure": {"cell": {"a": 4.206, "c": 23.455}, "sites": [["Rb", "3a", 0, 0, 0], ["Bi", "3a", 0, 0, 0.4933], ["Se", "3a", 0, 0, 0.2311], ["S", "3a", 0, 0, 0.7614]], "relaxed_in": "r²SCAN+rVV10", "starting_structure": "a calculated one from the Open Quantum Materials Database"}, "ground_state": {"method": "r²SCAN+rVV10", "program": "dft", "energy_above_hull_meV_per_atom": 3, "magnetic_order": "none"}, "run_times": {"this_property": ["r²SCAN+rVV10 single point with band energies, 7 runs (4 atoms, 100 k-points): from 5 s (bands at 1 k-point) to 36 s (bands at 282 k-points) on 4 vCPUs, summing to 2.1 min.", "BoltzTraP2, band interpolation and Boltzmann transport (4 atoms, 2 bands, 680 irreducible k-points): 45 s on 4 vCPUs (AMD EPYC).", "Together these used 11 vCPU-minutes."]}}